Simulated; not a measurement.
{"formula": "MnPt", "space_group": "P4/mmm", "property": "relaxed structure and ground state", "method": {"name": "revPBE", "program": "dft", "in_general": "The crystal is relaxed with density functional theory in a plane-wave PAW code, using revPBE, a GGA functional, with spin. DFT starts from a learned potential's guess (PET-MAD or PET-OMat) where that lies near the starting structure, and from the starting structure too where the guess goes far. A few collinear magnetic orders are tried wherever a moment survives, and the relaxation keeps the starting symmetry unless such an order lowers it. All this is at 0 K, for perfectly ordered crystals, without zero-point energy, spin–orbit coupling, a Hubbard U or long-range dispersion forces."}, "values": {"volume_Å3_per_atom": 14.94, "density_g_per_cm3": 13.9, "formation_energy_eV_per_atom": -0.536, "band_gap_eV": 0.0, "magnetic_order": "antiferromagnetic", "net_spin_moment_μB_per_formula_unit": 0.0, "largest_atomic_spin_moment_μB": 3.77}, "structure": {"cell": {"a": 2.831, "c": 3.728}, "sites": [["Mn", "1a", 0, 0, 0], ["Pt", "1d", 0.5, 0.5, 0.5]], "relaxed_in": "revPBE", "starting_structure": "a measured one from the Crystallography Open Database", "before_relaxation": {"space_group": "P4/mmm", "cell": {"a": 2.83, "c": 3.66}, "sites": [["Mn", "1a", 0, 0, 0], ["Pt", "1d", 0.5, 0.5, 0.5]]}}, "measured": ["Measured at an unlisted temperature: a = 2.830 Å and c = 3.660 Å (Philosophical Magazine, Serie 8 10, 291, 1964; COD 1523307). The relaxed volume is 1.9% larger."], "notes_on_the_results": {"notes": ["Relaxed MnPt: space group P4/mmm, 2 atoms in the primitive cell, 14.94 Å³ per atom, 13.90 g/cm³", "Neighbours: Mn has 8 Pt at 2.74 Å and 4 Mn at 2.83 Å [cuboctahedron]. Pt has 8 Mn at 2.74 Å and 4 Pt at 2.83 Å [cuboctahedron].", "Formation energy: −0.536 eV per atom, from α-Mn (space group I-43m, taken as ferrimagnetic, unlike the real metal) and fcc Pt (space group Fm-3m).", "Magnetism: antiferromagnetic, with no net moment. Spins are opposed in all of the Mn–Mn pairs at 2.83 Å and in none at 3.73 Å. The spins form alternating (110) layers, 2.0 Å apart. The moments within atomic spheres, whose radii are about 0.4 of each atom's shortest bond and so grow with it, are Mn ±3.77 μB.", "This is the lowest state found from 14 collinear starts. On one structure close to the final one, rougher runs with fewer k-points give the states these energies in meV per Mn, by the share of Mn–Mn pairs that are opposed: this order (all at 2.83 Å and none at 3.73 Å), −342; all at 2.83 Å and all at 3.73 Å, −262; none at 2.83 Å and all at 3.73 Å, −68; half at 2.83 Å and all at 3.73 Å, −45; parallel, 0. With each relaxed and with the full k-points, this state lies 282 meV per Mn below parallel spins.", "Band gap (revPBE): none, so it is a metal. Its electrons could fill whole bands, but these overlap the next by at least 1.71 eV. The density of states at the Fermi level, averaged over about 0.1 eV, is 0.12 per eV per atom."]}, "run_times": {"this_calculation": ["revPBE single point, 18 runs (spin-polarised): from 4 s (2 atoms, 288 k-points) to 14 s (8 atoms, 432 k-points, light settings) on 4 vCPUs (AMD EPYC), summing to 1.9 min.", "revPBE relaxation, 6 runs (spin-polarised): from 6 s (4 atoms, 600 k-points, 4 steps) to 24 s (4 atoms, 640 k-points, 13 steps) on 4 vCPUs (AMD EPYC), summing to 82 s.", "revPBE relaxation, 2 runs (4 atoms, 3,528 k-points, spin-polarised, 5 steps): 8 to 9 s each on 16 vCPUs (AMD EPYC).", "revPBE single point (2 atoms, 1,600 k-points, spin-polarised, light settings): 4 s on 4 vCPUs (AMD EPYC).", "revPBE single point with band energies (4 atoms, 3,528 k-points, bands at 326 k-points, spin-polarised): 21 s on 4 vCPUs (AMD EPYC).", "Together these used 19 vCPU-minutes."]}}